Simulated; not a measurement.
{"series": "addition to dangling bonds, as the face changes (reaction: SiCl₂(g) → SiCl₂*; crystal: Si; cover of the other sites: H)", "what_changes": "the face", "about": "These values are gathered from the members' own records, and the series may have further members that aren't given here. A pair of members is compared in the methods that have both. The methods disagree on it if two put it in opposite orders, each by more than any stated margin, and it's otherwise too close to tell if one is within that margin. Signs are counted likewise. A percentage is null where the mean size is within the margin. Agreement between methods doesn't show that they're right.", "quantities": [{"quantity": "the largest rise on the whole way from the reactants to the products, any desorption included, in eV", "methods_and_checks": [{"for": ["(001)-2×1 with rebonded SB steps, at two neighbouring rebonded atoms at a step's foot (bare Si and bare Si)", "(001)-2×1 with unrebonded SB steps, at two neighbouring atoms of a step's edge (bare Si and bare Si)"], "about": "Plane-wave PAW DFT on slabs in the DFT code, with no zero-point terms. A learned potential proposed the structures, r²SCAN+rVV10 converged them, and any other method is a single point on those. This sort of step missed our check against measurements. Against the measured activation energy of acetylene's sticking on Si(001), with zero-point terms added and the lowest of our mechanisms, r²SCAN+rVV10 was 0.50 eV too low (311% of its size). On the same structures the error was 0.48 eV (302%) in HSE06-D3(BJ), 0.41 eV (255%) in rev-vdW-DF2, 0.01 eV (6%) in RPBE. An apparent activation energy of sticking is only a rough measure of the saddle's energy from the gas. RPBE has no dispersion term, so can put a state that dispersion binds, as it does a large adsorbed molecule, far too high. The methods' agreement is therefore also counted without it."}, {"for": ["(001)-2×1, at the two atoms of one dimer (bare Si and bare Si)", "(110), at two bonded surface atoms (bare Si and bare Si)"], "about": "Plane-wave PAW DFT on slabs in the DFT code, with no zero-point terms. A learned potential proposed the structures, r²SCAN+rVV10 converged them, and any other method is a single point on those. This sort of step missed our check against measurements. Against the measured activation energy of acetylene's sticking on Si(001), with zero-point terms added and the lowest of our mechanisms, r²SCAN+rVV10 was 0.50 eV too low (311% of its size). On the same structures the error was 0.48 eV (302%) in HSE06-D3(BJ), 0.41 eV (255%) in rev-vdW-DF2, 0.01 eV (6%) in RPBE. An apparent activation energy of sticking is only a rough measure of the saddle's energy from the gas. RPBE has no dispersion term, so can put a state that dispersion binds, as it does a large adsorbed molecule, far too high. The methods' agreement is therefore also counted without it. A value “on a cluster” is a hybrid's on the slab, corrected to the named method on a cluster that is cut from it, and so isn't independent of that hybrid's."}], "members": [{"member": "(001)-2×1 with rebonded SB steps, at two neighbouring rebonded atoms at a step's foot (bare Si and bare Si)", "note": "A path with no barrier was found. The rise from the adsorbed complex is unknown."}, {"member": "(001)-2×1 with unrebonded SB steps, at two neighbouring atoms of a step's edge (bare Si and bare Si)", "note": "No saddle was found. Its own record lists a doubt.", "r²SCAN+rVV10": 0.0}, {"member": "(001)-2×1, at the two atoms of one dimer (bare Si and bare Si)", "note": "Its value was withheld."}, {"member": "(110), at two bonded surface atoms (bare Si and bare Si)", "note": "No saddle was found.", "r²SCAN+rVV10": 0.0}]}, {"quantity": "the reaction energy, in eV", "methods_and_checks": [{"for": ["(001)-2×1 with rebonded SB steps, at two neighbouring rebonded atoms at a step's foot (bare Si and bare Si)", "(001)-2×1 with unrebonded SB steps, at two neighbouring atoms of a step's edge (bare Si and bare Si)"], "about": "Plane-wave PAW DFT on slabs in the DFT code, with no zero-point terms. A learned potential proposed the structures, r²SCAN+rVV10 converged them, and any other method is a single point on those. This sort of step missed our check against measurements. Against the measured activation energy of acetylene's sticking on Si(001), with zero-point terms added and the lowest of our mechanisms, r²SCAN+rVV10 was 0.50 eV too low (311% of its size). On the same structures the error was 0.48 eV (302%) in HSE06-D3(BJ), 0.41 eV (255%) in rev-vdW-DF2, 0.01 eV (6%) in RPBE. An apparent activation energy of sticking is only a rough measure of the saddle's energy from the gas. RPBE has no dispersion term, so can put a state that dispersion binds, as it does a large adsorbed molecule, far too high. The methods' agreement is therefore also counted without it."}, {"for": ["(001)-2×1, at the two atoms of one dimer (bare Si and bare Si)", "(110), at two bonded surface atoms (bare Si and bare Si)"], "about": "Plane-wave PAW DFT on slabs in the DFT code, with no zero-point terms. A learned potential proposed the structures, r²SCAN+rVV10 converged them, and any other method is a single point on those. This sort of step missed our check against measurements. Against the measured activation energy of acetylene's sticking on Si(001), with zero-point terms added and the lowest of our mechanisms, r²SCAN+rVV10 was 0.50 eV too low (311% of its size). On the same structures the error was 0.48 eV (302%) in HSE06-D3(BJ), 0.41 eV (255%) in rev-vdW-DF2, 0.01 eV (6%) in RPBE. An apparent activation energy of sticking is only a rough measure of the saddle's energy from the gas. RPBE has no dispersion term, so can put a state that dispersion binds, as it does a large adsorbed molecule, far too high. The methods' agreement is therefore also counted without it. A value “on a cluster” is a hybrid's on the slab, corrected to the named method on a cluster that is cut from it, and so isn't independent of that hybrid's."}], "members": [{"member": "(001)-2×1 with rebonded SB steps, at two neighbouring rebonded atoms at a step's foot (bare Si and bare Si)", "r²SCAN+rVV10": -3.27, "HSE06-D3(BJ)": -3.4, "rev-vdW-DF2": -3.06, "RPBE": -2.46, "ωB97M-V": -3.25}, {"member": "(001)-2×1 with unrebonded SB steps, at two neighbouring atoms of a step's edge (bare Si and bare Si)", "note": "Its own record lists a doubt.", "r²SCAN+rVV10": -2.46, "HSE06-D3(BJ)": -2.63, "rev-vdW-DF2": -2.29, "RPBE": -1.49}, {"member": "(001)-2×1, at the two atoms of one dimer (bare Si and bare Si)", "note": "Its own record lists a doubt. In its adsorbed state a bond of the gas is already over 20% longer.", "r²SCAN+rVV10": -2.84, "CCSD(T) on a cluster": -2.63, "HSE06-D3(BJ)": -2.86, "rev-vdW-DF2": -2.38, "RPBE": -1.85, "ωB97M-V on a cluster": -2.49}, {"member": "(110), at two bonded surface atoms (bare Si and bare Si)", "r²SCAN+rVV10": -2.43, "CCSD(T) on a cluster": -2.22, "HSE06-D3(BJ)": -2.44, "rev-vdW-DF2": -1.97, "RPBE": -1.46, "ωB97M-V on a cluster": -2.06}], "agreement": {"margin": 0.03, "all methods but RPBE and CCSD(T) on a cluster and ωB97M-V on a cluster": {"on_each_member's_sign": {"agree": 4, "disagree": 0}, "on_each_pair's_order": {"agree": 5, "disagree": 0, "too_close_to_tell": 1}}, "all methods": {"on_each_member's_sign": {"agree": 4, "disagree": 0}, "on_each_pair's_order": {"agree": 5, "disagree": 0, "too_close_to_tell": 1}}, "HSE06-D3(BJ) against r²SCAN+rVV10": {"on_each_member's_sign": {"agree": 4, "disagree": 0}, "on_each_pair's_order": {"agree": 5, "disagree": 0, "too_close_to_tell": 1}, "mean_difference": -0.0825, "mean_absolute_difference_as_percent_of_the_mean_size": 3.0, "mean_absolute_difference_in_changes_between_members_as_percent_of_their_mean_size": 20.3}, "rev-vdW-DF2 against r²SCAN+rVV10": {"on_each_member's_sign": {"agree": 4, "disagree": 0}, "on_each_pair's_order": {"agree": 5, "disagree": 0, "too_close_to_tell": 1}, "mean_difference": 0.325, "mean_absolute_difference_as_percent_of_the_mean_size": 11.8, "mean_absolute_difference_in_changes_between_members_as_percent_of_their_mean_size": 38.6}, "RPBE against r²SCAN+rVV10": {"on_each_member's_sign": {"agree": 4, "disagree": 0}, "on_each_pair's_order": {"agree": 5, "disagree": 0, "too_close_to_tell": 1}, "mean_difference": 0.935, "mean_absolute_difference_as_percent_of_the_mean_size": 34.0, "mean_absolute_difference_in_changes_between_members_as_percent_of_their_mean_size": 18.6}, "CCSD(T) on a cluster against r²SCAN+rVV10": {"on_each_member's_sign": {"agree": 2, "disagree": 0}, "on_each_pair's_order": {"agree": 1, "disagree": 0}, "mean_difference": 0.21, "mean_absolute_difference_as_percent_of_the_mean_size": 8.0, "mean_absolute_difference_in_changes_between_members_as_percent_of_their_mean_size": 0.0}, "ωB97M-V on a cluster against r²SCAN+rVV10": {"on_each_member's_sign": {"agree": 2, "disagree": 0}, "on_each_pair's_order": {"agree": 1, "disagree": 0}, "mean_difference": 0.36, "mean_absolute_difference_as_percent_of_the_mean_size": 13.7, "mean_absolute_difference_in_changes_between_members_as_percent_of_their_mean_size": 4.9}}}]}